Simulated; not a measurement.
{"formula": "Sn4S5", "space_group": "I4/m", "property": "Bader charges", "method": {"name": "r²SCAN+rVV10, with Bader's analysis of the density", "program": "our DFT code", "known_error": "In our tests on over 100 crystals, our DFT code's and VASP's mean charges of an element differed by 0.01 e in the median, and by about 0.3 e at most, in perchlorates, where our DFT code's match a calculation with all the electrons."}, "notes": ["A Bader charge is not an oxidation state: in a salt it's usually smaller, and in an alloy it also counts how the atoms share the space.", "Our own script averages the atoms' charges, and gives any maximum of the density on a bond between two like atoms of a non-metal or metalloid to those atoms.", "Electrons between the atoms, as in an electride, count as an atom's unless the density has a maximum there.", "The values leave out spin–orbit coupling."], "values": {"mean_charges_e": {"Sn": 1.2, "S": -0.96}, "mean_basin_volumes_Å3": {"Sn": 19.6, "S": 27.6}}, "structure": {"cell": {"a": 8.82, "c": 5.563}, "sites": [["Sn", "8h", 0.0942, 0.2928, 0], ["S", "2a", 0, 0, 0], ["S", "8h", 0.191, 0.5992, 0]], "relaxed_in": "r²SCAN+rVV10", "starting_structure": "a calculated one from the Alexandria database"}, "ground_state": {"method": "r²SCAN+rVV10", "program": "our DFT code", "energy_above_hull_meV_per_atom": 105, "magnetic_order": "none"}, "run_times": {"this_property": ["Our DFT code, r²SCAN+rVV10 single point with Bader charges (9 atoms, 384 k-points): 11 s on 16 vCPUs (AMD EPYC)."]}}